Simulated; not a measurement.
{"formula": "Dy2O2Te", "space_group": "I4/mmm", "property": "refractive index and optical absorption", "method": {"name": "r²SCAN by independent particles, moved to HSE06's gap, without excitons, local fields, phonons or spin–orbit coupling", "program": "our DFT code"}, "notes": ["If p, d or f levels of Te form a band edge, spin–orbit coupling mixes them, which can shrink the spread between polarisations. The 4f electrons of Dy are held in the core, so every transition from or to them is missing, and the real crystal can absorb light below these onsets.", "The onsets share the error of HSE06's gap. In our tests on six semiconductors with 4f electrons in the core, HSE06's gap was narrower than the measured one, mostly an edge of absorption, by 0.35 eV on average and by up to 0.6.", "Coordinates of k are in the reciprocal axes of the conventional cell.", "The remaining notes are on the crystal's structure and ground state.", "A real form can lie above another if it is made at high pressure or temperature. DFT can also misrank two forms, as r²SCAN puts rutile above anatase, and hcp Co above bcc.", "Dy is calculated as trivalent, with its 4f electrons held in the core, so their moment and levels are left out. Its PAW file is pslibrary's, regenerated with an added f projector that was set by agreement with VASP.", "The gap in r²SCAN is typically 20 to 30% too narrow, by our tests.", "The ground state's values with spin–orbit coupling are our DFT code's without it, plus the changes that VASP finds in r²SCAN, since our DFT code can't add it with our PAW files that hold 4f electrons in the core."], "caution": "Some of these results are doubtful; see the notes after them.", "structure": {"cell": {"a": 3.911, "c": 12.439}, "sites": [["Dy", "4e", 0, 0, 0.3372], ["O", "4d", 0, 0.5, 0.25], ["Te", "2a", 0, 0, 0]], "relaxed_in": "r²SCAN", "starting_structure": "a measured one from the Crystallography Open Database"}, "values": {"refractive_index_at_long_wavelengths": 2.51, "electronic_permittivity": 6.32, "refractive_index_at_589_nm": 2.69, "refractive_index_at_589_nm_by_polarisation": {"across c": 2.8, "along c": 2.45}, "birefringence_at_long_wavelengths": 0.249, "birefringence_at_589_nm": 0.355, "abbe_number": null, "onset_of_direct_absorption_at_1_per_μm_eV": 2.96, "onset_above_band_gap_eV": 1.28, "onset_of_direct_absorption_at_10_per_μm_eV": 3.17, "direct_absorption_at_589_nm_per_μm": 0, "efficiency_of_an_ideal_solar_cell_0.5_μm_thick_by_direct_absorption_percent": 2.5}, "ground_state": {"method": "r²SCAN", "program": "our DFT code", "energy_above_hull_meV_per_atom": 8, "magnetic_order_without_4f_moments": "none"}, "notes_on_the_results": {"notes": ["Every transition is moved up by 0.27 eV, which makes the least direct gap 2.96 eV, as in HSE06. The band gap in HSE06 is 1.68 eV, and without phonons nothing is absorbed between the two.", "The transition across r²SCAN's least direct gap, at the zone-boundary point k = (0, 0, 1), is allowed: its Kane energy 2|p|²/m is 7.85 eV, as a mean over polarisations (12 across c and 0.00 along c). That is summed over the 2 transitions within about 0.03 eV of the lowest.", "Some polarisation reaches 1 per μm at 2.96 eV, and at 3.65 eV all of them do, a spread of 0.68 eV. By axis, it is first reached at 2.96 eV across c and 3.65 eV along c.", "Up to 10 eV, the mean ε₂, smoothed, has peaks of 8.8 at 4.8 eV, 11 at 6.2 eV and 6.7 at 7.2 eV.", "The mean index rises by 0.1673 from 656 to 486 nm, for an Abbe number of 10.1, which doesn't count, since with phonons the crystal would absorb some of that light across its indirect gap.", "Sunlight (AM1.5G) offers 23.0 mA/cm² above the band gap of 1.68 eV, of which a film 500 nm thick on a mirror, with no reflection at its front, absorbs 2.0 by direct transitions. With only the radiative loss of a perfect absorber with that gap, a film's efficiency would be 2.5%. With so indirect a gap a real film also absorbs with a phonon's help, as silicon does, and could be far more efficient.", "Spin–orbit coupling, which is left out, narrows the least direct gap by an estimated 0.28 eV, and may move the onsets by as much.", "The remaining notes are on the crystal's structure and ground state.", "The crystal lies 8 meV per atom above another structure of this formula, one from our own calculations in space group Pnma."], "on_the_method": {"known_error": "We have no test with 4f electrons held in the core, and in our tests on 54 other crystals with direct gaps over 1.2 eV, it missed the refractive index measured below the gap by 3% on average."}}, "run_times": {"this_property": ["Our DFT code, HSE06 single point with band energies (5 atoms, 147 k-points, bands at 5 k-points): 55 s on 16 vCPUs (AMD EPYC).", "Our DFT code, r²SCAN single point with independent-particle optics, 2 runs (5 atoms, 200 k-points): 5 s (1 k-point for the optics, 20 empty bands) and 68 s (30 empty bands) on 4 vCPUs (AMD EPYC).", "Together these used 20 vCPU-minutes."]}}